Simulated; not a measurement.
{"formula": "DySe2", "space_group": "P4/nmm", "property": "orbital make-up of the electronic states", "method": {"name": "r²SCAN, with Löwdin's projections of the states", "program": "our DFT code", "known_error": "In our tests on 61 crystals, our DFT code and VASP agreed within 0.05 eV on a centre and 1 point on a share nine times in ten, but another choice of orbitals often changes a share by 10 to 60% of itself, and typically moves a centre by 0.1 eV, or by 0.3 for an early metal's d and 0.7 for a metal's p."}, "notes": ["Our DFT code projects the states on free atoms' orbitals, made orthogonal by Löwdin's method, and our own script averages over energy, so counts and shares are approximate.", "A shell's centre is the mean energy of the middle 80% of its filled states, over all its element's atoms, and its marks are the means around their 10% and 90% points. Its count includes its share of the bonds, so a formally empty shell has one too.", "Energies are from the Fermi level, and states are counted down to −17 eV. A shell may have gaps between its marks, so its centre is a mean and needn't be a level. Weight in a distant band can pull a mark far out, and the centre too.", "Densities of states are of both spins, and are converged to about 5%, except beside narrow peaks and in dips. Those at the Fermi level are averaged over about 0.1 eV, so beside a steep edge they take in its tail.", "The rest of the states lies in shells that aren't named, such as most elements' outer s, or in no orbital, as between the atoms. Most metals' empty p shells aren't projected on, so their neighbours' counts and shares take in part of that weight.", "The d shell of Dy is wide enough to take in part of the neighbours' states, so its weight in the filled states and at the Fermi level can be too high.", "These states are calculated without spin–orbit coupling, which would split Se 4p.", "The remaining notes are on the crystal's structure and ground state.", "A real form can lie above another if it is made at high pressure or temperature. DFT can also misrank two forms, as r²SCAN puts rutile above anatase, and hcp Co above bcc.", "Dy is calculated as trivalent, with its 4f electrons held in the core, so their moment and levels are left out. Its PAW file is pslibrary's, regenerated with an added f projector that was set by agreement with VASP."], "structure": {"origin_choice": 2, "cell": {"a": 4.06, "c": 8.275}, "sites": [["Dy", "2c", 0.25, 0.25, 0.2731], ["Se", "2a", 0.75, 0.25, 0], ["Se", "2c", 0.25, 0.25, 0.6306]], "relaxed_in": "r²SCAN", "starting_structure": "a calculated one from the Materials Project"}, "values": {"filled_shells": {"Dy 5d": {"electrons_per_atom": 1.9, "centre_eV": null, "lower_mark_eV": null, "upper_mark_eV": -2.0}, "Se 4p": {"electrons_per_atom": 4.5, "centre_eV": -3.51, "lower_mark_eV": -5.8, "upper_mark_eV": -1.6}}, "states_at_the_fermi_level_per_eV_per_atom": 0.13, "mean_states_per_eV_per_atom_in_ranges_from_the_fermi_level": {"−1.5 to 0 eV": 0.19, "−0.3 to 0 eV": 0.13, "0 to 0.3 eV": 0.15, "0 to 1.5 eV": 0.19}, "shares_at_the_fermi_level_percent": {"Se 4p": 83, "Dy 5d": 10, "the rest": 7}, "states_at_the_fermi_level_per_eV_per_atom_of_its_element": {"Dy 5d": 0.041, "Se 4p": 0.17}}, "ground_state": {"method": "r²SCAN", "program": "our DFT code", "energy_above_hull_meV_per_atom": 34, "magnetic_order_without_4f_moments": "none"}, "notes_on_the_results": {"notes": ["Part of Dy 5d lies far down, among the s bands, which pull its lower mark down to −12.9 eV, and can pull its centre too, which comes out at −4.44 eV, so neither is given as a value.", "Within 1.5 eV of the Fermi level the density of states, per eV and atom and averaged over about 0.1 eV, is highest (0.49) at the lower end of that range. Within 1.5 eV of the Fermi level it is lowest (0.13) at the Fermi level.", "The remaining notes are on the crystal's structure and ground state.", "Another structure of this formula, one built by analogy with a form of PmSe₂, in space group P2_1/c, lies 18 meV per atom below the crystal."]}, "run_times": {"this_property": ["Our DFT code, r²SCAN single point with density of states (6 atoms, 405 k-points, 2,048-point k-mesh for the density of states): 27 s on 4 vCPUs (AMD EPYC)."]}}